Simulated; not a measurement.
{"formula": "C16H10Fe4O12S4", "space_group": "P-1", "property": "electric field gradients and quadrupole couplings", "method": {"name": "r²SCAN+rVV10", "program": "dft", "known_error": "In our tests on 74 crystals, 83 quadrupole couplings of various elements lay typically 10% from the measured ones, and within 25% four times in five, though small ones can be far off."}, "notes": ["The gradients are for atoms at rest. Vzz is the tensor's principal value of largest size. A coupling is the size of eQVzz/h, for the isotope's tabulated quadrupole moment Q (Stone, IAEA, INDC(NDS)-0833, 2021). A site's number counts its element's sites in the structure's order.", "Our tests had no ²H. Where water or a CH₃, NH₃ or NH₄ group turns, a measured coupling is an average, and can be far smaller.", "The remaining notes are on the crystal's structure and ground state.", "In a crystal of molecules, the gap in r²SCAN+rVV10 was typically 35 to 45% narrower than by G₀W₀ in our tests."], "caution": "Some of these results are doubtful; see the notes after them.", "values": {"sites": {"Fe1": {"Vzz_1e21_V_per_m2": -5.36, "asymmetry": 0.11}, "Fe2": {"Vzz_1e21_V_per_m2": -5.08, "asymmetry": 0.26}, "H1": {"Vzz_1e21_V_per_m2": 2.81, "asymmetry": 0.04, "isotope": "2H", "quadrupole_coupling_size_MHz": 0.194, "highest_NQR_line_MHz": 0.148}, "H2": {"Vzz_1e21_V_per_m2": 2.83, "asymmetry": 0.04, "isotope": "2H", "quadrupole_coupling_size_MHz": 0.195, "highest_NQR_line_MHz": 0.148}, "H3": {"Vzz_1e21_V_per_m2": 2.75, "asymmetry": 0.03, "isotope": "2H", "quadrupole_coupling_size_MHz": 0.19, "highest_NQR_line_MHz": 0.144}, "H4": {"Vzz_1e21_V_per_m2": 2.78, "asymmetry": 0.03, "isotope": "2H", "quadrupole_coupling_size_MHz": 0.192, "highest_NQR_line_MHz": 0.146}, "H5": {"Vzz_1e21_V_per_m2": 2.76, "asymmetry": 0.03, "isotope": "2H", "quadrupole_coupling_size_MHz": 0.19, "highest_NQR_line_MHz": 0.144}, "C1": {"Vzz_1e21_V_per_m2": -6.66, "asymmetry": 0.11}, "C2": {"Vzz_1e21_V_per_m2": -6.67, "asymmetry": 0.11}, "C3": {"Vzz_1e21_V_per_m2": -6.61, "asymmetry": 0.1}, "C4": {"Vzz_1e21_V_per_m2": -6.63, "asymmetry": 0.1}, "C5": {"Vzz_1e21_V_per_m2": -6.71, "asymmetry": 0.01}, "C6": {"Vzz_1e21_V_per_m2": -6.73, "asymmetry": 0.01}, "C7": {"Vzz_1e21_V_per_m2": 1.07, "asymmetry": 0.13}, "C8": {"Vzz_1e21_V_per_m2": 3.02, "asymmetry": 0.23}, "O1": {"Vzz_1e21_V_per_m2": 1.22, "asymmetry": 0.7, "Vzz_axis": "at 87° to its shortest bond (to C)", "isotope": "17O", "quadrupole_coupling_size_MHz": 0.755, "highest_NQR_line_MHz": 0.21}, "O2": {"Vzz_1e21_V_per_m2": 1.39, "asymmetry": 0.57, "Vzz_axis": "at 89° to its shortest bond (to C)", "isotope": "17O", "quadrupole_coupling_size_MHz": 0.858, "highest_NQR_line_MHz": 0.244}, "O3": {"Vzz_1e21_V_per_m2": 1.34, "asymmetry": 0.67, "Vzz_axis": "at 88° to its shortest bond (to C)", "isotope": "17O", "quadrupole_coupling_size_MHz": 0.831, "highest_NQR_line_MHz": 0.232}, "O4": {"Vzz_1e21_V_per_m2": 1.71, "asymmetry": 0.81, "Vzz_axis": "at 89° to its shortest bond (to C)", "isotope": "17O", "quadrupole_coupling_size_MHz": 1.06, "highest_NQR_line_MHz": 0.289}, "O5": {"Vzz_1e21_V_per_m2": -1.66, "asymmetry": 0.19, "Vzz_axis": "towards a neighbouring C", "isotope": "17O", "quadrupole_coupling_size_MHz": 1.03, "highest_NQR_line_MHz": 0.306}, "O6": {"Vzz_1e21_V_per_m2": -1.8, "asymmetry": 0.24, "Vzz_axis": "towards a neighbouring C", "isotope": "17O", "quadrupole_coupling_size_MHz": 1.12, "highest_NQR_line_MHz": 0.331}, "S1": {"Vzz_1e21_V_per_m2": 12.4, "asymmetry": 0.89, "isotope": "33S", "quadrupole_coupling_size_MHz": 20.7, "highest_NQR_line_MHz": 11.6}, "S2": {"Vzz_1e21_V_per_m2": 18.0, "asymmetry": 0.37, "isotope": "33S", "quadrupole_coupling_size_MHz": 30.3, "highest_NQR_line_MHz": 15.5}}}, "structure": {"cell": {"a": 8.161, "b": 9.12, "c": 9.671, "alpha": 85.23, "beta": 70.76, "gamma": 65.58}, "sites": [["Fe", "2i", 0.1581, 0.2667, 0.1316], ["Fe", "2i", 0.1843, 0.9959, 0.2251], ["H", "2i", 0.14, 0.4084, 0.5792], ["H", "2i", 0.2459, 0.4614, 0.403], ["H", "2i", 0.3405, 0.1152, 0.5043], ["H", "2i", 0.3841, 0.3708, 0.5183], ["H", "2i", 0.4531, 0.1649, 0.3284], ["C", "2i", 0.0592, 0.9631, 0.6938], ["C", "2i", 0.0925, 0.6265, 0.8134], ["C", "2i", 0.1679, 0.2453, 0.9491], ["C", "2i", 0.1955, 0.9019, 0.0684], ["C", "2i", 0.2312, 0.4265, 0.1189], ["C", "2i", 0.2872, 0.8214, 0.315], ["C", "2i", 0.2692, 0.3713, 0.4841], ["C", "2i", 0.3225, 0.2044, 0.4218], ["O", "2i", 0.1696, 0.2319, 0.8316], ["O", "2i", 0.2187, 0.9318, 0.643], ["O", "2i", 0.1993, 0.8446, 0.9657], ["O", "2i", 0.2546, 0.5594, 0.7785], ["O", "2i", 0.2779, 0.53, 0.1128], ["O", "2i", 0.3524, 0.707, 0.3716], ["S", "2i", 0.1243, 0.2081, 0.3696], ["S", "2i", 0.4345, 0.0527, 0.1086]], "relaxed_in": "r²SCAN+rVV10", "starting_structure": "a measured one from the Crystallography Open Database"}, "ground_state": {"method": "r²SCAN+rVV10", "program": "dft", "energy_above_hull_meV_per_atom": 272, "magnetic_order": "none"}, "notes_on_the_results": {"notes": ["By Löwdin's projections, O4's p orbital along the axis of Vzz holds 1.47 electrons, and the two across it 1.53 each on average; O5's p orbital along the axis of Vzz holds 1.58 electrons, and the two across it 1.48 each on average; O6's p orbital along the axis of Vzz holds 1.57 electrons, and the two across it 1.48 each on average. These counts move charge from anions to cations, so they compare only between sites with like neighbours, and to about 0.03 electron. In our tests an imbalance of under 0.2 electron followed the gradient poorly.", "Where the asymmetry is near 1, Vzz's sign and axis say little.", "The remaining notes are on the crystal's structure and ground state.", "Its volume ends 9% smaller than in the measured structure from which it began. The calculation leaves out thermal and zero-point expansion."]}, "run_times": {"this_property": ["r²SCAN+rVV10 single point with electric field gradients (46 atoms, 75 k-points): 35 s on 16 vCPUs (AMD EPYC).", "r²SCAN+rVV10 single point (46 atoms, 75 k-points): 67 s on 16 vCPUs (AMD EPYC).", "Together these used 27 vCPU-minutes."]}}